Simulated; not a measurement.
{"formula": "BaTi6O12", "space_group": "C2/m", "property": "refractive index and optical absorption", "method": {"name": "r²SCAN+U by independent particles, moved to HSE06's gap, without excitons, local fields, phonons or spin–orbit coupling", "program": "dft", "known_error": "We have no test on magnets, and in our tests on 54 other crystals with direct gaps over 1.2 eV, it missed the refractive index measured below the gap by 3% on average."}, "notes": ["In a magnet one shift for all transitions is crude, and those within an ion's own shell, which colour many such crystals, are missing.", "HSE06 can hold up moments and open a false gap in a compound that is really a metal, as many with one d electron or a mixed valence are.", "The onsets share the error of HSE06's gap. In our tests on seven magnetic oxides of Ti or V, HSE06's gap was 0.9 to 2.2 eV wider than the measured one.", "Coordinates of k are in the reciprocal axes of the conventional cell.", "The remaining notes are on the crystal's structure and ground state.", "r²SCAN+U can choose the wrong magnetic order, or give one to a crystal that really has none.", "A U can give moments to a compound with one d electron that really has none, as it does the metal SrVO₃, and VO₂, whose ions really pair."], "caution": "The crystal's structure or ground state is in some doubt; see the notes after the results.", "structure": {"cell": {"a": 14.219, "b": 8.905, "c": 9.98, "beta": 133.34}, "sites": [["Ba", "4g", 0, 0.2232, 0], ["Ti", "4i", 0.1632, 0, 0.8194], ["Ti", "4i", 0.3518, 0, 0.5215], ["Ti", "8j", 0.1459, 0.1602, 0.4775], ["Ti", "8j", 0.1638, 0.3398, 0.8151], ["O", "4i", 0.1498, 0, 0.6159], ["O", "4i", 0.1579, 0, 0.3468], ["O", "4i", 0.1977, 0, 0.0514], ["O", "4i", 0.464, 0, 0.2843], ["O", "8j", 0.0402, 0.1669, 0.7252], ["O", "8j", 0.1554, 0.3345, 0.6151], ["O", "8j", 0.1621, 0.3373, 0.3589], ["O", "8j", 0.2076, 0.3379, 0.0552]], "relaxed_in": "r²SCAN+U (U = 1.4 eV on Ti)", "starting_structure": "a calculated one from the Materials Project"}, "values": {"refractive_index_at_long_wavelengths": 2.56, "electronic_permittivity": 6.76, "refractive_index_at_589_nm": 1.78, "refractive_index_at_589_nm_by_polarisation": {"along b": 0.86, "at 21° from a": 2.24, "at 22° from c": 2.25}, "birefringence_at_long_wavelengths": 0.947, "birefringence_at_589_nm": 1.387, "abbe_number": null, "onset_of_direct_absorption_at_1_per_μm_eV": 1.22, "onset_above_band_gap_eV": 0.04, "onset_of_direct_absorption_at_10_per_μm_eV": 1.36, "direct_absorption_at_589_nm_per_μm": 15, "efficiency_of_an_ideal_solar_cell_0.5_μm_thick_by_direct_absorption_percent": 30.4}, "ground_state": {"method": "r²SCAN+U", "program": "dft", "energy_above_hull_meV_per_atom": 0, "magnetic_order": "ferromagnetic", "kind_of_order_is_decided_in_this_method": false}, "notes_on_the_results": {"notes": ["Every transition is moved up by 0.60 eV, which makes the least direct gap 1.21 eV, as in HSE06. The band gap in HSE06 is 1.18 eV, and without phonons nothing is absorbed between the two.", "The transition across r²SCAN+U's least direct gap, at a point near k = (0, 0.17, 0), is forbidden or nearly so: its Kane energy 2|p|²/m is under 0.01 eV. No transition at that point up to 3.0 eV higher has a mean Kane energy of 1 eV.", "Some polarisation reaches 1 per μm at 1.21 eV, and at 1.38 eV all of them do, a spread of 0.17 eV. The first polarisation lies along b and the last perpendicular to the bc plane, 90° apart.", "Up to 8 eV, the mean ε₂, smoothed, has peaks of 9.7 at 1.5 eV and 6.4 at 5.5 eV.", "Light of 589 nm lies above the direct gap, so the index there is the real part of a complex one, which we haven't tested and which can change fast with the wavelength. The mean index doesn't rise from 656 nm to 486, where it is 2.08 and 1.85, so it has no Abbe number.", "The mean indices, the absorption, its onsets and the efficiency are from n and k averaged over the three principal polarisations, whose permittivities are the eigenvalues of the complex tensor. The electronic permittivity is the mean of those eigenvalues in the static limit, and so needn't be the mean index squared. At 589 nm the three polarisations have indices of 0.86, 2.24 and 2.25, and coefficients 4πk/λ of 37, 5.4 and 3.1 per μm. The onsets that are given for single polarisations are for linear ones, which needn't be these. Where the polarisations differ much, a real film or powder can be far from their mean, depending on its grains' size and orientation. Strong transitions at lower photon energies push at least one polarisation's ε₁ near or below zero there. Local fields and those transitions' lifetimes would move and weaken that resonance, so the values at this wavelength are only rough.", "Sunlight (AM1.5G) offers 41.0 mA/cm² above the band gap of 1.18 eV, of which a film 500 nm thick on a mirror, with no reflection at its front, absorbs 37.4. With only the radiative loss of a perfect absorber with that gap, a film's efficiency would be 30.4%.", "The remaining notes are on the crystal's structure and ground state.", "The magnetic order is undecided, since the lowest states are too close to rank with confidence."]}, "run_times": {"this_property": ["HSE06 single point with band energies (38 atoms, 16 k-points, bands at 6 k-points, spin-polarised): 2.2 min on 16 vCPUs (AMD EPYC).", "r²SCAN+U single point with independent-particle optics, 2 runs (38 atoms, 96 k-points, spin-polarised): 92 s (1 k-point for the optics, 118 empty bands) and 87 min (174 empty bands) on 16 vCPUs (AMD EPYC).", "Together these used 24 vCPU-hours."]}}